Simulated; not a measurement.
{"formula": "LaCuSn", "space_group": "F-43m", "property": "relaxed structure and formation energy", "method": {"name": "r²SCAN", "program": "dft", "known_error": "On alloys and other crystals with few anions or none in our tests, it missed measured formation enthalpies by 0.05 eV per atom and volumes by 1.5% on average. Its competing phases and elements may have used any of our builds. Put on one zero, their energies agreed within 0.13 meV per atom in nine of ten, but about one magnetic run in fifty ended in another state."}, "notes": ["A learned potential took the relaxation's first steps, and DFT finished it. No distortion of lower symmetry was looked for, except any that an order of spins or orbitals brings, so the crystal may be unstable against one.", "The values with spin–orbit coupling rest on a further run, with no atom moved. All the others leave it out.", "The hull is built from a list of measured and predicted phases of these elements, in the same method. Most of those were relaxed by a learned potential and then loosely by DFT, which in a few left the potential's cell as it was.", "In our tests the cohesive energies of 22 transition metals missed by 0.4 eV per atom on average, and a compound carries its elements' errors in proportion.", "The formation energy is relative to double hcp La, fcc Cu and grey Sn.", "r²SCAN puts grey tin, the reference for Sn, about 0.1 eV per atom too far below white tin, the metal (against the real difference in Mehl et al., arXiv:2010.07168). So a metal's formation energy can be about 0.1 eV too high for each Sn atom, as our fit to measured intermetallics also finds, with a wide scatter. That changes its energy above the hull only where elemental Sn is a competing phase."], "caution": "Some of these results are doubtful; see the notes after them.", "structure": {"cell": {"a": 6.731}, "sites": [["La", "4a", 0, 0, 0], ["Cu", "4c", 0.25, 0.25, 0.25], ["Sn", "4b", 0.5, 0.5, 0.5]], "relaxed_in": "r²SCAN", "before_relaxation": {"source": "a calculated one from the Open Quantum Materials Database", "space_group": "F-43m", "cell": {"a": 6.698}, "sites": [["La", "4a", 0, 0, 0], ["Cu", "4c", 0.25, 0.25, 0.25], ["Sn", "4b", 0.5, 0.5, 0.5]]}}, "values": {"formation_energy_eV_per_atom": -0.657, "energy_above_hull_meV_per_atom": 10, "cohesive_energy_eV_per_atom": 4.35, "band_gap_eV": 0.0, "states_at_fermi_level_per_eV_per_atom": 0.07, "unenhanced_sommerfeld_coefficient_mJ_per_K2_per_mol_of_atoms": 0.15, "density_g_per_cm3": 7.0, "volume_Å3_per_atom": 25.41, "magnetic_order": "none", "formation_energy_with_spin_orbit_eV_per_atom": -0.659, "band_gap_with_spin_orbit_eV": 0.0, "states_at_fermi_level_with_spin_orbit_per_eV_per_atom": 0.07, "dimensions_of_bonding": 3, "is_polar": false, "nearest_neighbours_Å": {"Cu–Sn": 2.91, "La–Cu": 2.91}, "neighbours": {"La": "4 Cu at 2.91 Å and 6 Sn at 3.37 Å", "Cu": "4 Sn at 2.91 Å and 4 La at 2.91 Å", "Sn": "4 Cu at 2.91 Å and 6 La at 3.37 Å"}, "lowest_mixture_of_other_formulas": [{"formula": "La3Cu2Sn4", "space_group": "C2/m", "share_of_atoms": 0.495, "formation_energy_eV_per_atom": -0.714, "structure_is_from": "Alexandria"}, {"formula": "La4Sn3", "space_group": "I-43d", "share_of_atoms": 0.265, "formation_energy_eV_per_atom": -0.931, "structure_is_by_analogy": true}, {"formula": "LaCu13", "space_group": "Fm-3c", "share_of_atoms": 0.24, "formation_energy_eV_per_atom": -0.077, "structure_is_from": "the Materials Project"}], "energy_above_that_mixture_meV_per_atom": -39}, "notes_on_the_results": {"notes": ["The states at the Fermi level are averaged over about 0.1 eV. Its bands overlap so little that this average may be what gives it most of them, so they and the Sommerfeld coefficient are only rough.", "The crystal lies 10 meV per atom above another structure of this formula, one from the Materials Project in space group P6_3/mmc. That structure has a formation energy of −0.668 eV per atom and 25.2 Å³ per atom, and is listed with 6 atoms in its primitive cell. On its own mesh of k-points, that structure's gap is zero in r²SCAN.", "No lower state came from starting with parallel spins.", "It has no gap, as the valence and conduction bands overlap, by at least 0.06 eV.", "With spin–orbit coupling it has no gap, as the valence and conduction bands overlap by at least 0.09 eV. Without it there is none, as they overlap by at least 0.06 eV. The two overlaps come from different k-points, so a change in them needn't all be the coupling's.", "Its bands, in r²SCAN, touch or overlap only slightly, and that functional can close a real gap."]}, "run_times": {"relaxation_and_ground_state": ["The learned potential PET-MAD, first guess at the structure, which DFT may not use (3 atoms): 15 s on 4 vCPUs (AMD EPYC).", "r²SCAN single point, 4 runs (3 atoms): from 6 s (432 k-points, light settings) to 11 s (432 k-points, spin-polarised, light settings) on 4 vCPUs (Intel Xeon), summing to 33 s.", "r²SCAN relaxation, 2 runs (3 atoms, 3 steps): 10 s (8×8×8 k-mesh) and 19 s (14×14×14 k-mesh) on 4 vCPUs (Intel Xeon).", "r²SCAN single point with band energies, 3 runs (3 atoms, 8×8×8 k-mesh): from 7 s (bands at 8 k-points) to 17 s (bands at 333 k-points) on 4 vCPUs (Intel Xeon), summing to 36 s.", "r²SCAN single point with density of states (3 atoms, 12×12×12 k-mesh): 13 s on 4 vCPUs (Intel Xeon).", "r²SCAN+SOC single point with density of states (3 atoms, 12×12×12 k-mesh): 7 s on 16 vCPUs (AMD EPYC).", "r²SCAN+SOC single point with band energies (3 atoms, 12×12×12 k-mesh, bands at 7 k-points): 25 s on 4 vCPUs (Intel Xeon).", "Together these used 12 vCPU-minutes."]}}